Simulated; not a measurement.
{"series": "CH3CH2I*, on the clean faces of conductors", "what_changes": "the face", "about": "These values are gathered from the members' own records, and the series may have further members that aren't given here. A pair of members is compared in the methods that have both. The methods disagree on it if two put it in opposite orders, each by more than any stated margin, and it's otherwise too close to tell if one is within that margin. Signs are counted likewise. A percentage is null where the mean size is within the margin. Agreement between methods doesn't show that they're right.", "quantities": [{"quantity": "the energy of CH3CH2I(g) → CH3CH2I*, in eV", "methods_and_checks": ["Plane-wave PAW DFT. rev-vdW-DF2 made the structures and vibrations, from starts that learned potentials proposed, and r²SCAN+rVV10, optB88-vdW and RPBE are single points on those structures. optB88-vdW is close kin to rev-vdW-DF2, so their agreement shows little, and RPBE has no dispersion, so it binds large fragments too weakly. A star marks what is adsorbed. Each fragment is alone in its cell on a clean face, where a film that grows is crowded and rough. Energies are electronic, with no zero-point energy unless they say so. Against 9 binding energies of H, O and small molecules on Ru, Rh and Ir, derived from measurements, the mean absolute error was 0.33 eV (29% of the mean size) in rev-vdW-DF2, 0.49 (43%) in r²SCAN+rVV10, 0.33 (29%) in optB88-vdW and 0.29 (25%) in RPBE. In rev-vdW-DF2, all of them were too strong. RPBE's error is mostly that of NH₃ and two alkanes, which it binds too weakly or not at all. In rev-vdW-DF2, 7 differences between them of over 0.2 eV (0.61 on average) were 25% off, and 100% had the right sign. So rev-vdW-DF2 missed our pass mark (0.2 eV and 25%, with differences under 50% off and 85% right in sign). Trends between faces are barely tested. No measured case had a halogen, a precursor or a large ligand, or was on Mo or a compound."], "members": [{"member": "Co(0001)", "rev-vdW-DF2": -1.07, "r²SCAN+rVV10": -1.2, "optB88-vdW": -1.07, "RPBE": -0.15}, {"member": "Cu(111)", "rev-vdW-DF2": -0.67, "r²SCAN+rVV10": -0.88, "optB88-vdW": -0.72, "RPBE": 0.15}, {"member": "Ir(111)", "rev-vdW-DF2": -1.17, "r²SCAN+rVV10": -1.42, "optB88-vdW": -1.13, "RPBE": -0.15}, {"member": "Mo(110)", "rev-vdW-DF2": -1.41, "r²SCAN+rVV10": -1.55, "optB88-vdW": -1.41, "RPBE": -0.56}, {"member": "Ni(111)", "rev-vdW-DF2": -1.1, "r²SCAN+rVV10": -1.18, "optB88-vdW": -1.11, "RPBE": -0.15}, {"member": "Pt(111)", "rev-vdW-DF2": -1.21, "r²SCAN+rVV10": -1.47, "optB88-vdW": -1.19, "RPBE": -0.16}, {"member": "Rh(111)", "rev-vdW-DF2": -1.34, "r²SCAN+rVV10": -1.57, "optB88-vdW": -1.32, "RPBE": -0.32}, {"member": "Ru(0001)", "rev-vdW-DF2": -1.43, "r²SCAN+rVV10": -1.64, "optB88-vdW": -1.4, "RPBE": -0.44}, {"member": "W(110)", "rev-vdW-DF2": -1.35, "r²SCAN+rVV10": -1.56, "optB88-vdW": -1.32, "RPBE": -0.52}], "agreement": {"margin": 0.05, "all methods but RPBE": {"on_each_member's_sign": {"agree": 9, "disagree": 0}, "on_each_pair's_order": {"agree": 29, "disagree": 0, "too_close_to_tell": 7}}, "all methods": {"on_each_member's_sign": {"agree": 8, "disagree": 1}, "on_each_pair's_order": {"agree": 25, "disagree": 2, "too_close_to_tell": 9}}, "r²SCAN+rVV10 against rev-vdW-DF2": {"on_each_member's_sign": {"agree": 9, "disagree": 0}, "on_each_pair's_order": {"agree": 30, "disagree": 0, "too_close_to_tell": 6}, "mean_difference": -0.191, "mean_absolute_difference_as_percent_of_the_mean_size": 16.0, "mean_absolute_difference_in_changes_between_members_as_percent_of_their_mean_size": 26.6}, "optB88-vdW against rev-vdW-DF2": {"on_each_member's_sign": {"agree": 9, "disagree": 0}, "on_each_pair's_order": {"agree": 31, "disagree": 0, "too_close_to_tell": 5}, "mean_difference": 0.00889, "mean_absolute_difference_as_percent_of_the_mean_size": 1.9, "mean_absolute_difference_in_changes_between_members_as_percent_of_their_mean_size": 11.8}, "RPBE against rev-vdW-DF2": {"on_each_member's_sign": {"agree": 8, "disagree": 1}, "on_each_pair's_order": {"agree": 26, "disagree": 1, "too_close_to_tell": 9}, "mean_difference": 0.939, "mean_absolute_difference_as_percent_of_the_mean_size": 78.6, "mean_absolute_difference_in_changes_between_members_as_percent_of_their_mean_size": 40.2}}}]}